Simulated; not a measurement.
{"series": "CH3NCH2* → CH3N* + CH2*, on the clean faces of conductors", "what_changes": "the face", "about": "These values are gathered from the members' own records, and the series may have further members that aren't given here. A pair of members is compared in the methods that have both. The methods disagree on it if two put it in opposite orders, each by more than any stated margin, and it's otherwise too close to tell if one is within that margin. Signs are counted likewise. A percentage is null where the mean size is within the margin. Agreement between methods doesn't show that they're right.", "quantities": [{"quantity": "the reaction's energy, in eV", "methods_and_checks": ["Plane-wave PAW DFT. rev-vdW-DF2 made the structures and vibrations, from starts that learned potentials proposed, and r²SCAN+rVV10, optB88-vdW and RPBE are single points on those structures. optB88-vdW is close kin to rev-vdW-DF2, so their agreement shows little, and RPBE has no dispersion, so it binds large fragments too weakly. A star marks what is adsorbed. Each fragment is alone in its cell on a clean face, where a film that grows is crowded and rough. Energies are electronic, with no zero-point energy unless they say so. Against 9 binding energies of H, O and small molecules on Ru, Rh and Ir, derived from measurements, the mean absolute error was 0.33 eV (29% of the mean size) in rev-vdW-DF2, 0.49 (43%) in r²SCAN+rVV10, 0.33 (29%) in optB88-vdW and 0.29 (25%) in RPBE. In rev-vdW-DF2, all of them were too strong. RPBE's error is mostly that of NH₃ and two alkanes, which it binds too weakly or not at all. In rev-vdW-DF2, 7 differences between them of over 0.2 eV (0.61 on average) were 25% off, and 100% had the right sign. So rev-vdW-DF2 missed our pass mark (0.2 eV and 25%, with differences under 50% off and 85% right in sign). Trends between faces are barely tested. No measured case had a halogen, a precursor or a large ligand, or was on Mo or a compound."], "members": [{"member": "Al₃Ta(110)", "rev-vdW-DF2": -0.7, "r²SCAN+rVV10": -0.73, "optB88-vdW": -0.82, "RPBE": -0.71}, {"member": "CoSi₂(110)", "rev-vdW-DF2": -0.74, "r²SCAN+rVV10": -0.89, "optB88-vdW": -0.73, "RPBE": -0.65}, {"member": "CoSi₂(111)", "rev-vdW-DF2": 0.27, "r²SCAN+rVV10": 0.24, "optB88-vdW": 0.26, "RPBE": 0.16}, {"member": "NiSi(111)", "rev-vdW-DF2": -0.25, "r²SCAN+rVV10": -0.36, "optB88-vdW": -0.3, "RPBE": -0.25}, {"member": "θ-CuAl₂(101)", "rev-vdW-DF2": -0.2, "r²SCAN+rVV10": -0.24, "optB88-vdW": -0.24, "RPBE": -0.28}], "agreement": {"margin": 0.05, "all methods but RPBE": {"on_each_member's_sign": {"agree": 5, "disagree": 0}, "on_each_pair's_order": {"agree": 8, "disagree": 1, "too_close_to_tell": 1}}, "all methods": {"on_each_member's_sign": {"agree": 5, "disagree": 0}, "on_each_pair's_order": {"agree": 8, "disagree": 1, "too_close_to_tell": 1}}, "r²SCAN+rVV10 against rev-vdW-DF2": {"on_each_member's_sign": {"agree": 5, "disagree": 0}, "on_each_pair's_order": {"agree": 8, "disagree": 0, "too_close_to_tell": 2}, "mean_difference": -0.072, "mean_absolute_difference_as_percent_of_the_mean_size": 16.7, "mean_absolute_difference_in_changes_between_members_as_percent_of_their_mean_size": 12.7}, "optB88-vdW against rev-vdW-DF2": {"on_each_member's_sign": {"agree": 5, "disagree": 0}, "on_each_pair's_order": {"agree": 8, "disagree": 0, "too_close_to_tell": 2}, "mean_difference": -0.042, "mean_absolute_difference_as_percent_of_the_mean_size": 10.6, "mean_absolute_difference_in_changes_between_members_as_percent_of_their_mean_size": 11.9}, "RPBE against rev-vdW-DF2": {"on_each_member's_sign": {"agree": 5, "disagree": 0}, "on_each_pair's_order": {"agree": 8, "disagree": 0, "too_close_to_tell": 2}, "mean_difference": -0.022, "mean_absolute_difference_as_percent_of_the_mean_size": 13.4, "mean_absolute_difference_in_changes_between_members_as_percent_of_their_mean_size": 19.0}}}, {"quantity": "the barrier, as the rise from the reactants to the highest of them, the top and the products, in eV", "methods_and_checks": ["Plane-wave PAW DFT. rev-vdW-DF2 made the structures and vibrations, from starts that learned potentials proposed, and r²SCAN+rVV10, optB88-vdW and RPBE are single points on those structures. optB88-vdW is close kin to rev-vdW-DF2, so their agreement shows little, and RPBE has no dispersion, so it binds large fragments too weakly. A star marks what is adsorbed. Each fragment is alone in its cell on a clean face, where a film that grows is crowded and rough. Energies are electronic, with no zero-point energy unless they say so. Against 15 barriers of small molecules on Ru, Rh, Ir and NiAl, derived from measurements (three are those of functionals that match molecular beams, one of them RPBE), the mean absolute error was 0.41 eV (46% of the mean size) in rev-vdW-DF2, 0.50 (55%) in r²SCAN+rVV10, 0.35 (39%) in optB88-vdW and 0.16 (18%) in RPBE. On average rev-vdW-DF2 put the 7 from the gas 0.56 eV (77%) too low, the 5 splittings on the surface 0.29 eV (31%) too low and the 3 recombinations 0.28 eV (22%) too high. In rev-vdW-DF2, 29 differences between them of over 0.2 eV (0.87 on average) were 58% off, and 86% had the right sign. So rev-vdW-DF2 missed our pass mark (0.2 eV and 25%, with differences under 50% off and 85% right in sign). RPBE met it. Trends between faces are barely tested. No measured case had a halogen, a precursor or a large ligand, or was on Mo or a silicide."], "members": [{"member": "Al₃Ta(110)", "rev-vdW-DF2": 1.0, "r²SCAN+rVV10": 1.06, "optB88-vdW": 0.96, "RPBE": 0.97}, {"member": "CoSi₂(110)", "rev-vdW-DF2": 0.83, "r²SCAN+rVV10": 0.74, "optB88-vdW": 0.94, "RPBE": 1.06}, {"member": "CoSi₂(111)", "rev-vdW-DF2": 1.02, "r²SCAN+rVV10": 1.01, "optB88-vdW": 1.02, "RPBE": 1.03}, {"member": "NiSi(111)", "rev-vdW-DF2": 1.2, "r²SCAN+rVV10": 1.18, "optB88-vdW": 1.11, "RPBE": 1.16}, {"member": "θ-CuAl₂(101)", "rev-vdW-DF2": 1.49, "r²SCAN+rVV10": 1.51, "optB88-vdW": 1.5, "RPBE": 1.49}], "agreement": {"margin": 0.05, "all methods but RPBE": {"on_each_member's_sign": {"agree": 5, "disagree": 0}, "on_each_pair's_order": {"agree": 8, "disagree": 0, "too_close_to_tell": 2}}, "all methods": {"on_each_member's_sign": {"agree": 5, "disagree": 0}, "on_each_pair's_order": {"agree": 7, "disagree": 1, "too_close_to_tell": 2}}, "r²SCAN+rVV10 against rev-vdW-DF2": {"on_each_member's_sign": {"agree": 5, "disagree": 0}, "on_each_pair's_order": {"agree": 9, "disagree": 0, "too_close_to_tell": 1}, "mean_difference": -0.008, "mean_absolute_difference_as_percent_of_the_mean_size": 3.6, "mean_absolute_difference_in_changes_between_members_as_percent_of_their_mean_size": 22.4}, "optB88-vdW against rev-vdW-DF2": {"on_each_member's_sign": {"agree": 5, "disagree": 0}, "on_each_pair's_order": {"agree": 8, "disagree": 0, "too_close_to_tell": 2}, "mean_difference": -0.002, "mean_absolute_difference_as_percent_of_the_mean_size": 4.5, "mean_absolute_difference_in_changes_between_members_as_percent_of_their_mean_size": 29.6}, "RPBE against rev-vdW-DF2": {"on_each_member's_sign": {"agree": 5, "disagree": 0}, "on_each_pair's_order": {"agree": 7, "disagree": 1, "too_close_to_tell": 2}, "mean_difference": 0.034, "mean_absolute_difference_as_percent_of_the_mean_size": 5.6, "mean_absolute_difference_in_changes_between_members_as_percent_of_their_mean_size": 38.2}}}]}